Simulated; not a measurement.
{"subject": "Diffusion of Sn in place of Al, with one Al vacancy, along the Σ5 (310)[001] symmetric tilt boundary of RhAl (CsCl type)", "series": ["Vacancies, alone or with a guest, diffusing along the Σ5 (310)[001] symmetric tilt boundary of RhAl (CsCl type), in which the moving element changes", "Diffusion of Sn in place of Al, with one Al vacancy, along grain boundaries of RhAl (CsCl type), in which the boundary changes"], "method": "Plane-wave PAW r²SCAN, at a cutoff of 450 eV, with no spin–orbit coupling, zero-point energy, tunnelling or entropy. The periodic cell has 156 sites and one defect, 8.9 Å from its images. Its size is fixed, as are the atoms at its second boundary, 12.7 Å away. The perfect crystal's cell has 128 sites, and meshes that are about as dense. A learned potential proposed the defect's forms and the hops between them, some of several atoms at once, within about 4.5 Å of the boundary. An optimiser of ours then relaxed on r²SCAN's forces the forms that might be lowest, and the forms and saddles of the lowest routes, aiming at 0.03 eV/Å, on 5 k-points and with a Gaussian smearing of 0.25 eV. Those runs had no spin. It passed by those of the host's hops that the potential, corrected by the case's DFT results, put about 0.3 eV or more under their route's top. Hops in which atoms pass from site to site in a ring round the cell, or that take an antisite about half its width from the rest of the defect, were left out. Each relaxed hop was traced from end to end, in steps that move no atom by more than about 1 Å, so a short one may have no points but its ends and its top. No frequencies were calculated. Each energy is a single point on 27 k-points, with a search for lower electronic states, extrapolated from a smearing of 0.15 eV. There the program solves a few k-points and interpolates to the rest, and the search's trials take a coarser mesh. The other methods are such single points on r²SCAN's deciding structures, on 27 k-points, scaled to their own volume of RhAl: PBEsol (360 eV, lengths × 0.9977) and RPBE (360 eV, lengths × 1.0142). Lengths, charges and moments are r²SCAN's. A route is a chain of hops that carries Sn on without end, at least partly along the named direction, and its migration barrier is its highest point over that defect's lowest form. A guest and its vacancy or extra atom travel together, within about half the cell's width, so routes on which they part are left out. Of the host's atoms only Al was sent from site to site, so forms and routes with antisites weren't sought, though any that turned up count. They could raise or lower the barrier. Each migration barrier counts from the lowest state in its own cell, so where the boundary binds the mover it can have a higher one than the crystal and still carry more.", "known_errors": "In random cases without a gap, a second search, twice as hard and on another potential, changed the easiest direction's value by 0.03 eV on average (2% of the mean value), and by over 0.1 eV in 4 of 32, and the other direction's by 0.02 eV on average (1% of the mean value), and by over 0.1 eV in 3 of 32. In tests, mostly of metals' grain boundaries, a new search in a cell of about twice the area changed the easiest direction's value by 0.15 eV on average (8% of the mean value), and by over 0.1 eV in 7 of 12, and the other direction's by 0.13 eV on average (6% of the mean value), and by over 0.1 eV in 3 of 11. One ordered boundary or interface at 0 K isn't a real one, which is more disordered and has many routes. ", "lab_check": "Too few measurements could be compared to pass or fail our migration barriers in conducting compounds. The mean error of r²SCAN was 1.56 eV for 3 loosely measured activation energies of guests in films of TiN (205% of their size, with all of ours too high). Such measurements disagree widely, and a film may have open gaps between its grains.", "clean_boundary": {"method": "r²SCAN", "crystal": "CsCl type", "sigma": 5, "disorientation_deg": 36.87, "energy_J_m2": 1.503, "excess_volume_A": 0.47, "work_of_separation_J_m2": 3.5, "roomiest_hole_radius_A": 2.24, "roomiest_hole_radius_in_the_bulk_A": 1.67, "repeat_in_coincidence_cells": 1, "found_by": "A search of 1,000 trials on interatomic potentials, ranked by the learned PET-MAD, varied the grains' slide, the boundary's number of atoms and its repeat, at the crystal's composition. r²SCAN relaxed the lowest candidates, and this is the lowest of those that ended soundly, or the simplest that ties with it."}, "in_the_perfect_crystal": [{"defect": "Sn in place of Al, with one Al vacancy", "searched": {"PET-MAD": {"starts": 20, "forms": 4, "paths": 4}, "r²SCAN": {"forms": 2, "paths": 2}}, "forms": [{"form": "A", "Sn": {"neighbours_A": {"Rh": [2.6, 2.6, 2.6, 2.6, 2.67, 2.67, 2.67, 2.67], "Al": [3.01, 3.01, 3.01, 3.01, 3.11]}, "next_atom_beyond_those_A": 4.12, "Voronoi_volume_A3": 14.4, "from_the_nearest_Al_site_A": 0.1, "Bader_charge_e": 0.73}, "emptiest_Al_site_before_it_was_emptied": {"neighbours_A": {"Rh": [2.58, 2.58, 2.58, 2.58, 2.58, 2.58, 2.58, 2.58], "Al": [2.98, 2.98, 2.98, 2.98, 2.98, 2.98]}, "next_atom_beyond_those_A": 4.21, "Voronoi_volume_A3": 13.2}, "nearest_atom_to_that_site_now_A": 2.59, "Sn_to_that_A": 2.88, "over_the_lowest_form_eV": {"r²SCAN": 0.0}}], "main_hops": [{"hop": 1, "between_forms": ["A", "A"], "atoms_that_move_A": [["Sn", 2.78]], "Sn_at_the_top": {"neighbours_A": {"Rh": [2.41, 2.41, 2.41, 2.41]}, "next_atom_beyond_those_A": 3.32, "Voronoi_volume_A3": 18.2, "Bader_charge_e": 0.92}, "top_over_its_two_ends_eV": {"r²SCAN": [2.49, 2.49]}, "top_over_the_lowest_form_eV": {"r²SCAN": 2.49}}], "lowest_route_in_any_direction": {"hops_in_a_repeat": 5, "repeat_A": 2.98, "highest_hop": 1, "migration_barrier_eV": {"r²SCAN": 2.49, "PBEsol": 2.36, "RPBE": 2.1}}}], "at_the_boundary": [{"defect": "Sn in place of Al, with one Al vacancy", "searched": {"PET-MAD": {"starts": 91, "forms": 74, "paths": 155}, "r²SCAN": {"forms": 20, "paths": 7, "further_tops_looked_at": 3}}, "forms": [{"form": "A", "Sn": {"height_A": 0.0, "neighbours_A": {"Rh": [2.66, 2.66, 2.9, 2.9, 2.9, 2.9], "Al": [2.76]}, "next_atom_beyond_those_A": 3.26, "Voronoi_volume_A3": 19.1, "from_the_nearest_Al_site_A": 1.35}, "emptiest_Al_site_before_it_was_emptied": {"height_A": 1.3, "neighbours_A": {"Rh": [2.5, 2.5, 2.53, 2.53, 2.62, 2.62], "Al": [2.6, 2.84, 2.9, 2.98, 2.98, 3.13]}, "next_atom_beyond_those_A": 3.96, "Voronoi_volume_A3": 14.2}, "nearest_atom_to_that_site_now_A": 1.35, "Sn_to_that_A": 1.35, "over_the_lowest_form_eV": {"r²SCAN": 0.0}}, {"form": "B", "Sn": {"height_A": 1.14, "neighbours_A": {"Al": [2.58, 2.99, 3.0, 3.02, 3.04, 3.13], "Rh": [2.6, 2.61, 2.62, 2.64, 2.68, 2.69]}, "next_atom_beyond_those_A": 3.9, "Voronoi_volume_A3": 15.4, "from_the_nearest_Al_site_A": 0.16}, "emptiest_Al_site_before_it_was_emptied": {"height_A": 1.3, "neighbours_A": {"Rh": [2.5, 2.5, 2.53, 2.53, 2.62, 2.62], "Al": [2.6, 2.84, 2.9, 2.98, 2.98, 3.13]}, "next_atom_beyond_those_A": 3.96, "Voronoi_volume_A3": 14.2}, "nearest_atom_to_that_site_now_A": 2.24, "Sn_to_that_A": 3.85, "over_the_lowest_form_eV": {"r²SCAN": 1.14}}, {"form": "C", "Sn": {"height_A": 0.05, "neighbours_A": {"Rh": [2.71, 2.71, 2.72, 2.72, 2.77, 2.77, 2.79, 2.79], "Al": [3.03, 3.03, 3.09, 3.12, 3.28]}, "next_atom_beyond_those_A": 4.24, "Voronoi_volume_A3": 16.4, "from_the_nearest_Al_site_A": 0.08}, "emptiest_Al_site_before_it_was_emptied": {"height_A": 3.06, "neighbours_A": {"Rh": [2.47, 2.47, 2.59, 2.59, 2.6, 2.6, 2.61, 2.61], "Al": [2.95, 2.98, 2.98, 2.98, 3.01, 3.2]}, "next_atom_beyond_those_A": 4.18, "Voronoi_volume_A3": 13.2}, "nearest_atom_to_that_site_now_A": 2.41, "Sn_to_that_A": 3.16, "over_the_lowest_form_eV": {"r²SCAN": 1.4}}, {"form": "D", "Sn": {"height_A": 2.94, "neighbours_A": {"Rh": [2.54, 2.54, 2.63, 2.63, 2.68, 2.68, 2.69, 2.69], "Al": [2.99, 3.02, 3.02, 3.05, 3.12]}, "next_atom_beyond_those_A": 4.1, "Voronoi_volume_A3": 14.5, "from_the_nearest_Al_site_A": 0.12}, "emptiest_Al_site_before_it_was_emptied": {"height_A": 0.0, "neighbours_A": {"Rh": [2.69, 2.69, 2.69, 2.69, 2.73, 2.73, 2.73, 2.73], "Al": [2.98, 2.98, 3.13, 3.13, 3.2, 3.2]}, "next_atom_beyond_those_A": 4.21, "Voronoi_volume_A3": 15.7}, "nearest_atom_to_that_site_now_A": 2.7, "Sn_to_that_A": 3.08, "over_the_lowest_form_eV": {"r²SCAN": 2.35}}], "main_hops": [{"hop": 1, "between_forms": ["A", "B"], "atoms_that_move_A": [["Al", 2.92], ["Sn", 1.19]], "Sn_at_the_top": {"height_A": 1.05, "neighbours_A": {"Rh": [2.59, 2.61, 2.64, 2.66, 2.73, 2.74], "Al": [2.61, 2.93, 3.03, 3.07, 3.16, 3.18]}, "next_atom_beyond_those_A": 3.68, "Voronoi_volume_A3": 16.0}, "top_over_its_two_ends_eV": {"r²SCAN": [2.04, 0.9]}, "top_over_the_lowest_form_eV": {"r²SCAN": 2.04}}, {"hop": 2, "between_forms": ["one that isn't listed", "one that isn't listed"], "atoms_that_move_A": [["Al", 2.96]], "Al_at_the_top": {"height_A": 2.5, "neighbours_A": {"Rh": [2.26, 2.27, 2.33, 2.34]}, "next_atom_beyond_those_A": 3.28, "Voronoi_volume_A3": 17.8}, "top_over_the_lowest_form_eV": {"r²SCAN": 4.3}}, {"hop": 3, "between_forms": ["C", "D"], "atoms_that_move_A": [["Sn", 3.05]], "Sn_at_the_top": {"height_A": 1.6, "neighbours_A": {"Rh": [2.41, 2.41, 2.47, 2.47]}, "next_atom_beyond_those_A": 3.06, "Voronoi_volume_A3": 19.5}, "top_over_its_two_ends_eV": {"r²SCAN": [2.98, 2.03]}, "top_over_the_lowest_form_eV": {"r²SCAN": 4.38}}], "lowest_route_along_[001]": {"hops_in_a_repeat": 5, "repeat_A": {"[001]": 2.98, "[1-30]": 0.0}, "highest_hop": 1, "migration_barrier_eV": {"r²SCAN": 2.04, "PBEsol": 1.98, "RPBE": 1.87}}, "lowest_route_along_[1-30]": {"hops_in_a_repeat": 20, "repeat_A": {"[001]": 0.0, "[1-30]": 9.42}, "highest_hop": 3, "migration_barrier_eV": {"r²SCAN": 4.38, "PBEsol": 4.41, "RPBE": 3.93}}}], "result": {"in the perfect crystal": {"migration_barrier_eV": {"r²SCAN": 2.49, "PBEsol": 2.36, "RPBE": 2.1}}, "along [001]": {"migration_barrier_eV": {"r²SCAN": 2.04, "PBEsol": 1.98, "RPBE": 1.87}}, "along [1-30]": {"migration_barrier_eV": {"r²SCAN": 4.38, "PBEsol": 4.41, "RPBE": 3.93}}, "segregation_energy_eV_negative_if_bound": {"r²SCAN": -1.6, "PBEsol": -1.67, "RPBE": -1.51}, "easiest_top_over_the_lowest_state_in_the_perfect_crystal_eV": {"r²SCAN": 0.44, "PBEsol": 0.31, "RPBE": 0.36}, "easiest_direction_less_the_perfect_crystal_eV": {"r²SCAN": -0.45, "PBEsol": -0.38, "RPBE": -0.23}, "agreement": "The methods agree on the sign. In r²SCAN, PBEsol and RPBE the migration barrier is lower along the boundary. They span 0.22 eV, or 49% of the largest.", "with_the_segregation_energy_counted": {"about": "That difference plus the segregation energy is the change in the activation energy of the flux that this defect carries, while it's dilute and in equilibrium with the perfect crystal. A strongly bound one soon fills its sites, and then gains less. Another defect may carry more.", "easiest_direction_less_the_perfect_crystal_eV": {"r²SCAN": -2.05, "PBEsol": -2.05, "RPBE": -1.74}, "agreement": "The methods agree on the sign. In r²SCAN, PBEsol and RPBE that flux has a lower activation energy along the boundary. They span 0.31 eV, or 15% of the largest."}, "log10_rates": {"about": "The common logarithm of (kT/h) exp(−E/kT), per second, with that migration barrier as E. The prefactor is assumed, and entropies and correlation are left out, so it may be off by a few powers of ten. It's for a defect that is already there.", "at_100_C": {"easiest direction": {"r²SCAN": -14.7, "PBEsol": -13.9, "RPBE": -12.4, "spread": 2.3}, "perfect crystal": {"r²SCAN": -20.7, "PBEsol": -19.0, "RPBE": -15.5, "spread": 5.2}}, "at_400_C": {"easiest direction": {"r²SCAN": -2.1, "PBEsol": -1.7, "RPBE": -0.9, "spread": 1.2}, "perfect crystal": {"r²SCAN": -5.5, "PBEsol": -4.5, "RPBE": -2.6, "spread": 2.9}}}}, "structures": {"of": "Sn in place of Al, with one Al vacancy, at the boundary, relaxed in r²SCAN", "cell_A": [[8.9356, 0.0, 0.0], [0.0, 9.419, 0.0], [0.0, 0.0, 25.4271]], "boundary_at_z_A": 12.71, "symbols": "Rh Rh Rh Rh Rh Rh Rh Rh Rh Al Al Al Al Al Al Al Al Al Al Al Al Al Al Al Rh Rh Rh Rh Rh Rh Rh Rh Rh Rh Rh Rh Rh Rh Rh Rh Rh Rh Rh Rh Rh Rh Rh Rh Rh Rh Rh Rh Rh Rh Rh Rh Rh Rh Rh Rh Rh Rh Rh Rh Rh Rh Rh Rh Rh Rh Rh Rh Rh Rh Rh Rh Rh Rh Rh Rh Rh Rh Rh Rh Rh Rh Rh Rh Rh Rh Rh Rh Rh Al Al Al Al Al Al Al Al Al Al Al Al Al Al Al Al Al Al Al Al Al Al Al Al Al Al Al Al Al Al Al Al Al Al Al Al Al Al Al Al Al Al Al Al Al Al Al Al Al Al Al Al Al Al Al Al Al Al Al Al Al Sn", "lowest_form_A": [[0.0, 4.36, 0.0], [0.0, 1.32, 1.29], [0.0, 1.32, 24.13], [2.98, 4.36, 0.0], [2.98, 1.32, 1.29], [2.98, 1.32, 24.13], [5.96, 4.36, 0.0], [5.96, 1.32, 1.29], [5.96, 1.32, 24.13], [1.49, 8.92, 0.0], [1.49, 6.07, 1.3], [1.49, 3.24, 1.94], [1.49, 3.24, 23.49], [1.49, 6.07, 24.12], [4.47, 8.92, 0.0], [4.47, 6.07, 1.3], [4.47, 3.24, 1.94], [4.47, 3.24, 23.49], [4.47, 6.07, 24.12], [7.45, 8.92, 0.0], [7.45, 6.07, 1.3], [7.45, 3.24, 1.94], [7.45, 3.24, 23.49], [7.45, 6.07, 24.12], [0.0, 7.96, 2.08], [-0.0, 5.1, 3.07], [-0.0, 2.35, 4.03], [-0.0, 8.94, 4.97], [0.0, 6.11, 5.88], [0.0, 3.3, 6.88], [0.0, 0.49, 7.79], [0.0, 7.08, 8.7], [0.01, 4.3, 9.68], [0.02, 1.47, 10.73], [-0.01, 8.04, 11.42], [-0.04, 5.16, 12.72], [-0.01, 8.04, 14.01], [0.02, 1.47, 14.7], [0.02, 4.3, 15.74], [0.0, 7.07, 16.73], [0.01, 0.49, 17.64], [0.01, 3.3, 18.55], [0.0, 6.11, 19.55], [0.0, 8.94, 20.46], [-0.0, 2.35, 21.39], [-0.0, 5.1, 22.36], [-0.0, 7.96, 23.34], [2.98, 7.96, 2.08], [2.98, 5.1, 3.07], [2.98, 2.35, 4.03], [2.98, 8.94, 4.97], [2.98, 6.11, 5.88], [2.97, 3.3, 6.88], [2.97, 0.49, 7.79], [2.97, 7.08, 8.7], [2.96, 4.3, 9.68], [2.96, 1.47, 10.73], [2.99, 8.04, 11.42], [3.02, 5.16, 12.72], [2.99, 8.04, 14.01], [2.96, 1.47, 14.7], [2.96, 4.3, 15.74], [2.98, 7.07, 16.73], [2.97, 0.49, 17.64], [2.97, 3.3, 18.55], [2.98, 6.11, 19.55], [2.98, 8.94, 20.46], [2.98, 2.35, 21.39], [2.98, 5.1, 22.36], [2.98, 7.96, 23.34], [5.96, 7.96, 2.09], [5.96, 5.1, 3.07], [5.96, 2.35, 4.03], [5.96, 8.94, 4.97], [5.96, 6.11, 5.88], [5.96, 3.3, 6.88], [5.96, 0.49, 7.78], [5.96, 7.06, 8.71], [5.96, 4.3, 9.67], [5.96, 1.46, 10.67], [5.96, 8.08, 11.43], [5.96, 5.08, 12.72], [5.96, 8.07, 14.0], [5.96, 1.46, 14.76], [5.96, 4.3, 15.76], [5.96, 7.06, 16.72], [5.96, 0.48, 17.64], [5.96, 3.3, 18.55], [5.96, 6.11, 19.55], [5.96, 8.94, 20.46], [5.96, 2.35, 21.39], [5.96, 5.1, 22.36], [5.96, 7.96, 23.34], [1.49, 0.45, 3.07], [1.49, 7.06, 3.98], [1.49, 4.21, 4.97], [1.49, 1.42, 5.9], [1.49, 8.0, 6.86], [1.49, 5.21, 7.8], [1.49, 2.38, 8.83], [1.49, 8.98, 9.69], [1.49, 6.12, 10.78], [1.49, 0.23, 12.72], [1.49, 6.12, 14.65], [1.49, 8.98, 15.74], [1.49, 2.38, 16.6], [1.49, 5.21, 17.63], [1.49, 8.0, 18.57], [1.49, 1.42, 19.53], [1.49, 4.2, 20.46], [1.49, 7.06, 21.45], [1.49, 0.45, 22.36], [4.47, 0.45, 3.07], [4.47, 7.06, 3.98], [4.47, 4.2, 4.97], [4.47, 1.42, 5.9], [4.46, 8.0, 6.86], [4.44, 5.2, 7.81], [4.45, 2.36, 8.78], [4.46, 9.0, 9.69], [4.47, 6.15, 10.75], [4.46, 3.38, 11.42], [4.47, 0.46, 12.72], [4.46, 3.37, 14.01], [4.47, 6.15, 14.68], [4.46, 8.99, 15.74], [4.45, 2.36, 16.64], [4.45, 5.2, 17.62], [4.47, 8.0, 18.57], [4.47, 1.42, 19.53], [4.47, 4.2, 20.45], [4.47, 7.06, 21.44], [4.47, 0.45, 22.36], [7.45, 0.45, 3.07], [7.44, 7.06, 3.98], [7.45, 4.2, 4.97], [7.45, 1.42, 5.9], [7.45, 8.0, 6.86], [7.47, 5.2, 7.81], [7.46, 2.36, 8.78], [7.46, 9.0, 9.69], [7.44, 6.15, 10.75], [7.45, 3.37, 11.42], [7.44, 0.46, 12.72], [7.46, 3.37, 14.01], [7.44, 6.15, 14.68], [7.46, 8.99, 15.74], [7.47, 2.36, 16.64], [7.47, 5.2, 17.62], [7.45, 8.0, 18.57], [7.45, 1.42, 19.53], [7.45, 4.2, 20.45], [7.44, 7.06, 21.44], [7.45, 0.45, 22.36], [1.49, 2.98, 12.71]], "top_of_the_easiest_route_A": [[0.0, 4.36, 0.0], [0.0, 1.32, 1.29], [0.0, 1.32, 24.13], [2.98, 4.36, 0.0], [2.98, 1.32, 1.29], [2.98, 1.32, 24.13], [5.96, 4.36, 0.0], [5.96, 1.32, 1.29], [5.96, 1.32, 24.13], [1.49, 8.92, 0.0], [1.49, 6.07, 1.3], [1.49, 3.24, 1.94], [1.49, 3.24, 23.49], [1.49, 6.07, 24.12], [4.47, 8.92, 0.0], [4.47, 6.07, 1.3], [4.47, 3.24, 1.94], [4.47, 3.24, 23.49], [4.47, 6.07, 24.12], [7.45, 8.92, 0.0], [7.45, 6.07, 1.3], [7.45, 3.24, 1.94], [7.45, 3.24, 23.49], [7.45, 6.07, 24.12], [-0.0, 7.97, 2.08], [-0.01, 5.11, 3.06], [-0.01, 2.36, 4.02], [-0.02, 8.95, 4.96], [-0.02, 6.13, 5.86], [-0.02, 3.32, 6.86], [-0.03, 0.5, 7.77], [-0.03, 7.09, 8.69], [-0.05, 4.33, 9.63], [-0.08, 1.46, 10.62], [-0.04, 8.12, 11.42], [-0.08, 5.3, 12.7], [0.02, 8.04, 13.99], [0.05, 1.44, 14.74], [0.05, 4.28, 15.74], [0.02, 7.05, 16.74], [0.02, 0.47, 17.66], [0.02, 3.28, 18.57], [0.01, 6.1, 19.56], [0.02, 8.92, 20.47], [0.01, 2.34, 21.4], [0.01, 5.1, 22.37], [0.0, 7.96, 23.35], [2.97, 7.97, 2.08], [2.97, 5.11, 3.06], [2.97, 2.36, 4.03], [2.96, 8.95, 4.96], [2.96, 6.13, 5.86], [2.96, 3.32, 6.86], [2.95, 0.51, 7.77], [2.95, 7.1, 8.69], [2.96, 4.33, 9.68], [2.96, 1.51, 10.67], [2.96, 8.12, 11.43], [2.99, 5.31, 12.61], [3.02, 7.98, 14.02], [3.04, 1.25, 14.9], [3.03, 4.31, 15.9], [3.01, 7.05, 16.76], [3.0, 0.46, 17.69], [3.0, 3.27, 18.6], [3.0, 6.1, 19.57], [2.99, 8.92, 20.48], [2.99, 2.34, 21.42], [2.98, 5.1, 22.37], [2.98, 7.96, 23.35], [5.95, 7.97, 2.08], [5.95, 5.11, 3.06], [5.94, 2.36, 4.03], [5.94, 8.95, 4.96], [5.94, 6.13, 5.86], [5.93, 3.32, 6.86], [5.93, 0.51, 7.77], [5.93, 7.1, 8.69], [5.91, 4.33, 9.65], [5.9, 1.5, 10.69], [5.92, 8.12, 11.43], [5.97, 5.21, 12.66], [5.98, 8.04, 13.99], [6.0, 1.41, 14.77], [5.97, 4.28, 15.77], [6.0, 7.05, 16.74], [5.99, 0.47, 17.67], [5.98, 3.28, 18.57], [5.98, 6.1, 19.57], [5.97, 8.92, 20.48], [5.97, 2.34, 21.41], [5.96, 5.1, 22.37], [5.96, 7.96, 23.35], [1.48, 0.46, 3.06], [1.48, 7.07, 3.97], [1.47, 4.22, 4.96], [1.47, 1.44, 5.88], [1.47, 8.02, 6.84], [1.47, 5.23, 7.78], [1.46, 2.38, 8.75], [1.47, 9.01, 9.67], [1.45, 6.24, 10.71], [1.52, 0.42, 12.8], [1.51, 6.1, 14.69], [1.49, 8.91, 15.78], [1.52, 2.35, 16.63], [1.49, 5.19, 17.66], [1.51, 7.99, 18.59], [1.51, 1.41, 19.55], [1.5, 4.19, 20.47], [1.5, 7.05, 21.45], [1.5, 0.44, 22.37], [4.46, 0.46, 3.06], [4.46, 7.07, 3.97], [4.45, 4.22, 4.95], [4.45, 1.44, 5.88], [4.44, 8.02, 6.84], [4.43, 5.23, 7.77], [4.44, 2.39, 8.78], [4.43, 9.01, 9.67], [4.46, 6.22, 10.72], [4.51, 3.42, 11.6], [4.45, 0.5, 12.77], [2.74, 3.26, 13.86], [4.5, 6.07, 14.66], [4.54, 8.9, 15.79], [4.51, 2.35, 16.63], [4.52, 5.2, 17.69], [4.49, 7.99, 18.59], [4.49, 1.4, 19.55], [4.48, 4.19, 20.47], [4.48, 7.05, 21.45], [4.47, 0.44, 22.37], [7.44, 0.46, 3.06], [7.44, 7.07, 3.97], [7.43, 4.22, 4.95], [7.43, 1.44, 5.88], [7.42, 8.02, 6.84], [7.41, 5.23, 7.77], [7.4, 2.38, 8.75], [7.4, 9.0, 9.66], [7.41, 6.22, 10.75], [7.35, 3.42, 11.43], [7.45, 0.51, 12.75], [7.45, 3.38, 14.02], [7.45, 6.14, 14.72], [7.48, 9.0, 15.73], [7.48, 2.34, 16.64], [7.48, 5.16, 17.6], [7.47, 7.99, 18.58], [7.47, 1.4, 19.55], [7.46, 4.19, 20.46], [7.46, 7.05, 21.46], [7.45, 0.44, 22.37], [1.33, 3.36, 11.66]]}, "run_times": ["search for forms and paths on the learned potential PET-MAD (155 atoms): 1,363 s on 16 vCPUs (AMD EPYC).", "r²SCAN relaxations of forms, paths and saddles in the DFT code, 11 runs (155 atoms): 10 to 80 s each on one H100.", "force constants on the learned potential PET-MAD, from which DFT's optimiser starts, 9 runs (155 atoms): 39 to 201 s each on 8 vCPUs (AMD EPYC, Intel Xeon).", "search for forms and paths on the learned potential PET-MAD, 10 runs (127 to 155 atoms): 3 to 414 s each on 8 vCPUs (AMD EPYC, Intel Xeon).", "r²SCAN single point, with a search for lower electronic states, in the DFT code, 9 runs (127 to 155 atoms): 33 to 46 s each on one H100.", "PBEsol stresses of the perfect crystal, for its lattice, in the DFT code (2 atoms): 10 s on 16 vCPUs (AMD EPYC).", "PBEsol single point, with a search for lower electronic states, in the DFT code, 5 runs (127 to 155 atoms): 20 to 28 s each on one H100.", "RPBE stresses of the perfect crystal, for its lattice, in the DFT code (2 atoms): 8 s on 16 vCPUs (AMD EPYC).", "RPBE single point, with a search for lower electronic states, in the DFT code, 5 runs (127 to 155 atoms): 18 to 24 s each on one H100.", "r²SCAN single point, with a search for lower electronic states, in the DFT code (156 atoms): 38 s on one H200.", "PBEsol single point, with a search for lower electronic states, in the DFT code (156 atoms): 18 s on one H200.", "RPBE single point, with a search for lower electronic states, in the DFT code (156 atoms): 21 s on one H200.", "r²SCAN relaxations of forms, paths and saddles in the DFT code, 4 runs (127 atoms): 294 to 401 s each on 8 vCPUs (AMD EPYC 9755).", "r²SCAN single point, with a search for lower electronic states, in the DFT code (128 atoms): 207 s on 16 vCPUs (AMD EPYC).", "PBEsol single point, with a search for lower electronic states, in the DFT code (128 atoms): 87 s on 16 vCPUs (AMD EPYC).", "RPBE single point, with a search for lower electronic states, in the DFT code (128 atoms): 80 s on 16 vCPUs (AMD EPYC)."]}